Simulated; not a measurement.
{"formula": "Sr2FeSnO6", "space_group": "Fm-3m", "property": "orbital make-up of the electronic states", "method": {"name": "r²SCAN+U (U = 2.5 eV on Fe), with Löwdin's projections of the states", "program": "our DFT code", "known_error": "In our tests on eleven compounds of Cr to Ni, VASP's U, which acts on other orbitals than our DFT code's, gave the d states 1 to 9 points more of the valence edge, in one made the lowest empty state another band's, and moved the d states' centre up by up to 0.4 eV and the anion's p down by up to 0.6 in the five where those were compared, while another choice of orbitals often changes a share by 10 to 60% of itself."}, "notes": ["Our DFT code projects the states on free atoms' orbitals, made orthogonal by Löwdin's method, and our own script averages over energy, so counts and shares are approximate.", "A shell's centre is the mean energy of the middle 80% of its filled states, over all its element's atoms, and its marks are the means around their 10% and 90% points. Its count includes its share of the bonds, so a formally empty shell has one too.", "What a shell has below the lowest energy that is counted, as in the 2s bands of N, O and F, is left out, so its count can be short.", "Energies are from the Fermi level, and states are counted down to −12 eV, or −17 for Sn 5s. A shell may have gaps between its marks, so its centre is a mean and needn't be a level. Weight in a distant band can pull a mark far out, and the centre too.", "The U lowers the filled states of the shell that it acts on and raises the empty ones, so these figures depend on its size.", "Densities of states are of both spins, and are converged to about 5%, except beside narrow peaks and in dips. Those at the Fermi level are averaged over about 0.1 eV, so beside a steep edge they take in its tail.", "The rest of the states lies in shells that aren't named, such as most elements' outer s, or in no orbital, as between the atoms. Most metals' empty p shells aren't projected on, so their neighbours' counts and shares take in part of that weight.", "The empty d shell of Sr is projected on for the shares, and not for the counts.", "The d shell of Sr is wide enough to take in part of the neighbours' states, so its weight at the Fermi level can be too high.", "These states are calculated without spin–orbit coupling, which would split Sn 5p.", "The remaining notes are on the crystal's structure and ground state.", "r²SCAN+U can choose the wrong magnetic order, or give one to a crystal that really has none."], "caution": "The crystal's structure or ground state is in some doubt; see the notes after the results.", "structure": {"cell": {"a": 7.924}, "sites": [["Sr", "8c", 0.25, 0.25, 0.25], ["Fe", "4a", 0, 0, 0], ["Sn", "4b", 0.5, 0.5, 0.5], ["O", "24e", 0.2439, 0, 0]], "relaxed_in": "r²SCAN+U (U = 2.5 eV on Fe)", "starting_structure": "a calculated one from the Alexandria database"}, "values": {"filled_shells": {"Fe 3d": {"electrons_per_atom": 5.6, "centre_eV": -5.97, "lower_mark_eV": -7.1, "upper_mark_eV": -2.4}, "Sn 5s": {"electrons_per_atom": 0.6, "centre_eV": -7.29, "lower_mark_eV": -8.1, "upper_mark_eV": -3.8}, "Sn 5p": {"electrons_per_atom": 0.9, "centre_eV": -4.42, "lower_mark_eV": -6.2, "upper_mark_eV": -1.8}, "O 2p": {"electrons_per_atom": 5.2, "centre_eV": -2.47, "lower_mark_eV": -5.6, "upper_mark_eV": -0.9}}, "states_at_the_fermi_level_per_eV_per_atom": 0.15, "mean_states_per_eV_per_atom_in_ranges_from_the_fermi_level": {"−1.5 to 0 eV": 0.66, "−0.3 to 0 eV": 0.1, "0 to 0.3 eV": 0.15, "0 to 1.5 eV": 0.067}, "shares_at_the_fermi_level_percent": {"O 2p": 73, "Fe 3d": 20, "Sn 5p": 2, "the rest": 5}, "states_at_the_fermi_level_per_eV_per_atom_of_its_element": {"Sr 4d": 0.002, "Fe 3d": 0.3, "Sn 5s": 0.003, "Sn 5p": 0.029, "O 2p": 0.18}}, "ground_state": {"method": "r²SCAN+U", "program": "our DFT code", "energy_above_hull_meV_per_atom": 61, "magnetic_order": "ferromagnetic"}, "notes_on_the_results": {"notes": ["Within 1.5 eV of the Fermi level the density of states, per eV and atom and averaged over about 0.1 eV, is highest (1.25) at −1.40 eV. It stays above half of that from −2.58 to −0.83 eV, which reaches beyond those 1.5 eV. Within 1.5 eV of the Fermi level it is lowest (0.000) at +1.35 eV.", "The remaining notes are on the crystal's structure and ground state.", "Another structure of this formula, one from the Materials Project in space group Cmmm, lies 20 meV per atom below the crystal.", "The Fe ions lie on a symmetry axis and, by a rough count from the net moment, may have their d level partly filled, and no run started from a Jahn–Teller distortion that alternates from ion to ion. So r²SCAN+U could have missed a gap that needs such a distortion, or an order of the orbitals or charges.", "The electrons with a U may settle in several states, and this is the lowest that a search found in this cell.", "The crystal comes out as a metal with its U, which suits insulators: a U favours moments, and an order of charges or orbitals that would open a gap can be missed."]}, "run_times": {"this_property": ["Our DFT code, r²SCAN+U single point with density of states, 2 runs (10 atoms, 8×8×8 k-mesh, 14×14×14 k-mesh for the density of states, spin-polarised): 15 to 17 s each on 16 vCPUs (AMD EPYC).", "Of these, the runs added for the analysis of the shells (methods run: r²SCAN+U) used 4.0 vCPU-minutes.", "Of these, the runs added for the analysis of the Fermi level (methods run: r²SCAN+U) used 4.5 vCPU-minutes.", "A calculation may also rest on runs that weren't added for it."]}}